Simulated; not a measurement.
{"material": "amorphous Si₇₆Y₂₄ oxynitride with 69% N", "family": "silicate glasses and oxynitrides", "design": {"base": "Si", "second": "Y", "second_percent": 24, "third": null, "third_percent": 0, "fourth": null, "fourth_percent": 0, "nitrogen": 69}, "nominal_atomic_percent": {"N": 40.22, "O": 18.07, "Si": 31.7, "Y": 10.01}, "method": "One cell of this glass, which learned potentials quenched from the melt and DFT then relaxed. One cell's values scatter about the glass's. Springs kept the hot anions from pairing. So fast a quench leaves more disorder than a real glass has, and the composition may really crystallise or unmix. VASP then calculated the cells in r²SCAN+rVV10 at one k-point, without spin. A cell counts as relaxed if no force is over 0.15 eV/Å. A learned potential proposes how the ions follow a strain or a field, and directions in which it slides are pinned. That can leave one cell's modulus a fifth too high. The moduli are Voigt's averages, an upper bound. Neighbours are counted within 1.32 times the cation's usual distance to its three nearest anions, and their means are over the cations. The mean bond length averages each kind of bond's median. The formation energy is from the elements' crystals and molecules, whose runs had their own cutoff and k-meshes, with no correction. The electrons' responses are plain r²SCAN's. The spectrum is of independent electrons on a finer mesh, with the empty bands raised by HSE06's shift. Tauc's line is fitted where α is 30,000 to 200,000 per cm, and no gap is given where it ends well below the cells' lowest transitions. The index is at 633 nm, from ε∞ in a finite field, with that spectrum's dispersion.", "check_against_measurements": {"summary": "Against measurements on dense films and bulk glasses of oxides and oxynitrides, this method's mean error, and its root-mean-square error in a change, were: density 1% low and 5% (45 cases); Young's modulus 18% low and 21% (29 cases); index 1% high and 3% (34 cases); dielectric constant κ 3% low and 37% (76 cases); Tauc gap 13% low and 23% (31 cases, and 1 with no value). Over amorphous materials of all sorts, they were 1% high and 2% for 50 bond lengths, and 1% high and 13% for 53 coordination numbers. No formation energy or thermal conductivity was compared.", "properties": {"density": {"bar": "met", "least_change_taken_as_resolved": "12%"}, "Young's modulus": {"bar": "missed, with an error in a change of 21% (23% among films), against a bar of 11% and 64% for predicting no change", "least_change_taken_as_resolved": "26%"}, "refractive index": {"bar": "missed, with an error in a change of 4.1% among films, against a bar of 3.5% and 19% for predicting no change", "least_change_taken_as_resolved": "7%"}, "dielectric constant κ": {"bar": "missed, with an error in a change of 37% (45% among films), against a bar of 15% and 90% for predicting no change", "least_change_taken_as_resolved": "45%"}, "Tauc gap": {"bar": "missed, with an error in a change of 23%, against a bar of 9% and 39% for predicting no change", "least_change_taken_as_resolved": "26%"}, "mean bond length": {"bar": "missed, with an error in a change of 2.7% among films, against a bar of 2% and 22% for predicting no change", "least_change_taken_as_resolved": "4%"}, "mean coordination number": {"bar": "missed, with an error in a change of 13% (15% among films), against a bar of 10% and 69% for predicting no change", "least_change_taken_as_resolved": "17%"}}}, "atoms_in_the_cell": {"N": 40, "O": 19, "Si": 32, "Y": 10}, "density_g_per_cm3": 3.419, "youngs_modulus_gpa": 140.424, "mean_coordination": 4.476, "mean_bond_length_angstrom": 1.928, "formation_energy_ev_per_atom": -1.846, "static_dielectric_constant": 10.319, "refractive_index": 1.959, "tauc_gap_ev": 4.109, "bulk_modulus_gpa": 117.119, "shear_modulus_gpa": 54.002, "electronic_dielectric_constant": 3.72, "hse06_gap_between_levels_at_gamma_ev": 3.901, "failures": [], "structure_from_the_learned_potential": {"cubic_cell_side_angstrom": 10.883, "positions_angstrom": {"N": [[3.001, 0.488, 5.757], [2.007, 10.774, 2.668], [5.126, 6.034, 0.57], [7.153, 7.397, 6.915], [5.092, 6.995, 5.155], [9.37, 7.0, 8.243], [8.569, 0.65, 0.36], [4.949, 5.058, 8.696], [10.353, 1.434, 5.403], [6.724, 7.039, 9.728], [4.81, 2.067, 10.089], [10.204, 4.961, 10.178], [9.169, 3.196, 1.197], [2.845, 5.71, 7.048], [7.603, 7.099, 1.79], [2.232, 1.419, 0.376], [8.986, 7.979, 3.732], [5.955, 3.444, 3.772], [5.495, 0.582, 4.16], [7.703, 5.705, 4.452], [0.793, 7.239, 9.553], [1.307, 0.577, 8.222], [2.234, 4.926, 9.805], [9.941, 9.518, 6.524], [6.133, 4.765, 6.126], [8.367, 1.428, 3.238], [2.363, 6.912, 0.899], [4.14, 0.514, 8.214], [3.733, 7.341, 9.338], [8.35, 2.76, 9.438], [9.503, 9.053, 1.198], [3.453, 6.081, 3.25], [0.44, 2.63, 9.713], [4.437, 10.555, 0.128], [1.642, 4.169, 5.176], [0.409, 10.652, 10.748], [6.738, 0.17, 9.191], [3.559, 9.092, 4.259], [9.99, 5.706, 2.491], [7.145, 9.872, 2.726]], "O": [[9.202, 9.71, 9.357], [10.398, 3.285, 3.531], [5.822, 2.723, 7.698], [7.611, 4.958, 8.227], [0.218, 4.966, 7.638], [4.695, 1.618, 1.889], [10.713, 1.169, 2.02], [0.87, 4.111, 1.32], [3.524, 2.652, 3.901], [4.735, 7.897, 2.3], [5.274, 9.692, 6.331], [3.224, 3.151, 7.926], [1.148, 8.105, 3.169], [8.884, 0.852, 7.53], [7.571, 4.911, 0.177], [0.63, 6.583, 5.616], [7.942, 10.81, 5.368], [2.429, 9.273, 7.415], [8.349, 3.213, 5.312]], "Si": [[5.072, 6.417, 9.757], [1.326, 5.291, 6.399], [7.061, 4.102, 4.793], [7.745, 6.626, 8.358], [0.864, 4.053, 10.483], [6.862, 6.327, 0.489], [1.135, 0.453, 1.322], [10.58, 6.073, 8.896], [1.197, 1.138, 9.813], [3.926, 1.333, 0.449], [8.769, 3.945, 10.581], [2.091, 9.342, 3.424], [8.536, 6.454, 3.124], [7.278, 0.198, 3.874], [2.337, 6.703, 10.085], [5.127, 0.287, 9.624], [6.179, 4.31, 7.773], [9.133, 1.561, 1.677], [2.698, 0.028, 7.394], [9.578, 10.17, 10.857], [4.256, 7.504, 3.855], [10.266, 4.089, 2.086], [9.346, 2.313, 4.372], [6.566, 6.416, 5.651], [4.443, 2.197, 8.439], [4.392, 10.519, 5.244], [8.29, 8.689, 2.334], [3.865, 6.578, 1.601], [4.986, 2.145, 3.441], [7.858, 1.229, 9.803], [3.248, 4.738, 8.398], [9.485, 0.18, 6.136]], "Y": [[4.008, 4.579, 4.973], [3.963, 7.822, 7.128], [9.509, 7.526, 5.833], [1.218, 5.837, 3.61], [10.051, 2.689, 7.87], [0.297, 9.278, 8.397], [1.627, 1.905, 4.583], [7.46, 9.787, 7.513], [5.017, 10.074, 2.142], [0.061, 7.387, 1.014]]}}, "structure_relaxed_by_dft": {"cubic_cell_side_angstrom": 10.88, "positions_angstrom": {"N": [[2.955, 0.47, 5.741], [1.984, 10.761, 2.683], [5.148, 6.05, 0.575], [7.158, 7.379, 6.902], [5.067, 6.999, 5.185], [9.385, 6.962, 8.229], [8.611, 0.681, 0.193], [4.946, 5.076, 8.686], [10.287, 1.465, 5.516], [6.733, 7.057, 9.715], [4.798, 2.088, 10.069], [10.244, 4.98, 10.216], [9.172, 3.181, 1.175], [2.835, 5.72, 7.051], [7.659, 7.118, 1.758], [2.257, 1.34, 0.378], [9.002, 7.952, 3.741], [5.91, 3.438, 3.766], [5.467, 0.583, 4.172], [7.644, 5.708, 4.415], [0.807, 7.26, 9.558], [1.251, 0.625, 8.186], [2.26, 4.959, 9.823], [9.833, 9.535, 6.568], [6.124, 4.762, 6.119], [8.375, 1.384, 3.214], [2.366, 6.925, 0.927], [4.097, 0.526, 8.213], [3.741, 7.36, 9.35], [8.476, 2.803, 9.333], [9.533, 9.115, 1.268], [3.471, 6.053, 3.257], [0.544, 2.656, 9.739], [4.524, 10.558, 0.12], [1.616, 4.161, 5.184], [0.416, 10.617, 10.715], [6.745, 0.201, 9.066], [3.537, 9.074, 4.278], [9.976, 5.657, 2.52], [7.128, 9.837, 2.815]], "O": [[9.174, 9.596, 9.388], [10.405, 3.212, 3.529], [5.797, 2.727, 7.671], [7.59, 4.968, 8.216], [0.241, 4.97, 7.648], [4.683, 1.602, 1.896], [10.694, 1.139, 1.985], [0.893, 4.106, 1.36], [3.48, 2.628, 3.901], [4.74, 7.894, 2.318], [5.255, 9.681, 6.327], [3.214, 3.178, 7.902], [1.139, 8.083, 3.173], [8.91, 0.856, 7.777], [7.605, 4.924, 0.15], [0.649, 6.6, 5.609], [7.871, 0.062, 5.473], [2.385, 9.28, 7.424], [8.318, 3.219, 5.267]], "Si": [[5.083, 6.43, 9.755], [1.328, 5.304, 6.392], [7.027, 4.104, 4.772], [7.755, 6.617, 8.349], [0.908, 4.08, 10.52], [6.888, 6.337, 0.474], [1.126, 0.411, 1.31], [10.599, 6.079, 8.92], [1.22, 1.128, 9.816], [3.951, 1.321, 0.436], [8.792, 3.934, 10.546], [2.061, 9.336, 3.454], [8.535, 6.438, 3.12], [7.26, 0.217, 3.911], [2.348, 6.735, 10.111], [5.176, 0.314, 9.596], [6.168, 4.31, 7.764], [9.113, 1.527, 1.592], [2.658, 0.046, 7.389], [9.567, 10.155, 10.851], [4.247, 7.492, 3.871], [10.259, 4.048, 2.094], [9.318, 2.281, 4.373], [6.544, 6.408, 5.647], [4.419, 2.204, 8.424], [4.358, 10.508, 5.244], [8.307, 8.706, 2.369], [3.875, 6.573, 1.61], [4.952, 2.132, 3.44], [8.075, 1.174, 9.434], [3.249, 4.759, 8.406], [9.416, 0.218, 6.256]], "Y": [[3.993, 4.547, 4.987], [3.907, 7.819, 7.137], [9.52, 7.527, 5.842], [1.218, 5.823, 3.578], [10.246, 2.743, 7.857], [0.263, 9.282, 8.427], [1.584, 1.891, 4.56], [7.319, 9.694, 7.459], [5.022, 10.065, 2.145], [0.02, 7.389, 1.022]]}}, "run_times": ["melt and quench on the learned potential PET-MAD-S 1.6 (with VASP's single points, to correct its pressure), 6 runs (98 to 103 atoms): 7,266 to 7,664 s each on 4 vCPUs (AMD EPYC).", "r²SCAN+rVV10 relaxation in VASP, 6 runs (98 to 103 atoms): 281 to 465 s each on 16 vCPUs (AMD EPYC).", "r²SCAN response to a field in VASP, 4 runs (98 to 101 atoms): 688 to 1,427 s each on 16 vCPUs (AMD EPYC, Intel Xeon).", "r²SCAN+rVV10 force constants in VASP, 4 runs (98 to 101 atoms): 373 to 849 s each on 16 vCPUs (AMD EPYC, Intel Xeon).", "r²SCAN+rVV10 elastic constants in VASP, 6 runs (98 to 103 atoms): 628 to 1,081 s each on 16 vCPUs (AMD EPYC, Intel Xeon).", "HSE06 levels in VASP, 4 runs (98 to 101 atoms): 132 to 226 s each on 16 vCPUs (AMD EPYC, Intel Xeon).", "r²SCAN optical spectrum in VASP, 4 runs (98 to 101 atoms): 661 to 890 s each on 16 vCPUs (AMD EPYC)."]}